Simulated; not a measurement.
{"formula": "Ge2OF4", "space_group": "Cc", "property": "electronic permittivity and Born charges", "method": {"name": "HSE06 perturbation theory, with the ions held, on the structure from r²SCAN+rVV10", "program": "dft", "known_error": "In our tests of HSE06 on 19 crystals without moments, the electronic permittivity was typically 2% from the measured one, and at worst 35% too low."}, "notes": ["The indices and the reflectance, at normal incidence, hold well below the gap and above the vibrations, and the polarisability is by Clausius and Mossotti's relation. A single permittivity is a mean over directions, and the single index and the reflectance follow from the mean electronic permittivity. The principal indices are listed lowest first, and the birefringence is their spread.", "Tensors have x along a and y in the plane of a and b, and a Born tensor is that of the atom at its site's listed position, with a row for each direction of the field. An element's sites are numbered in the structure's order.", "The structure's stability wasn't tested in HSE06.", "The remaining notes are on the crystal's structure and ground state.", "The gap of a halide in r²SCAN+rVV10 is typically 25 to 35% too narrow, by our tests."], "caution": "The crystal's structure or ground state is in some doubt; see the notes after the results.", "values": {"electronic_permittivity": 2.33, "refractive_index": 1.53, "principal_refractive_indices": [1.505, 1.532, 1.545], "birefringence": 0.04, "reflectance_below_the_gap": 0.044, "electronic_polarisability_Å3_per_formula_unit": 8.39, "electronic_permittivity_tensor": [[2.32, 0, -0.04], [0, 2.39, 0], [-0.04, 0, 2.29]], "born_charges_e": [{"site": "Ge1", "mean": 2.37, "tensor": [[2.26, 0.28, -0.01], [-0.02, 2.51, 0.14], [-0.22, 0.03, 2.32]]}, {"site": "Ge2", "mean": 3.37, "tensor": [[3.43, 0.11, 0.14], [-0.14, 3.68, 0.17], [0.35, 0.09, 3.0]]}, {"site": "O", "mean": -1.56, "tensor": [[-1.74, -0.83, -0.45], [-1.05, -1.92, -0.52], [-0.42, -0.37, -1.01]]}, {"site": "F1", "mean": -0.88, "tensor": [[-0.96, -0.09, 0.28], [-0.03, -0.76, -0.09], [0.21, -0.06, -0.93]]}, {"site": "F2", "mean": -1.0, "tensor": [[-0.67, 0.15, -0.13], [0.18, -1.53, 0.43], [-0.16, 0.39, -0.8]]}, {"site": "F3", "mean": -1.27, "tensor": [[-1.27, 0.49, 0.34], [0.42, -1.07, -0.82], [0.41, -0.96, -1.47]]}, {"site": "F4", "mean": -1.03, "tensor": [[-1.05, -0.38, -0.17], [-0.16, -0.91, -0.21], [-0.17, -0.31, -1.13]]}]}, "structure": {"cell": {"a": 5.458, "b": 18.703, "c": 5.25, "beta": 121.46}, "sites": [["Ge", "4a", 0, 0.0539, 0], ["Ge", "4a", 0.0361, 0.335, 0.6985], ["O", "4a", 0.249, 0.1264, 0.1844], ["F", "4a", 0.0463, 0.3283, 0.3803], ["F", "4a", 0.1176, 0.253, 0.8659], ["F", "4a", 0.2304, 0.0105, 0.8584], ["F", "4a", 0.3431, 0.3844, 0.9287]], "relaxed_in": "r²SCAN+rVV10", "starting_structure": "a calculated one from the Alexandria database"}, "ground_state": {"method": "r²SCAN+rVV10", "program": "dft", "energy_above_hull_meV_per_atom": 121, "magnetic_order": "none"}, "notes_on_the_results": {"notes": ["The remaining notes are on the crystal's structure and ground state.", "The crystal's relaxation moved far from the starting structure."]}, "run_times": {"this_property": ["HSE06 single point (14 atoms, 12 k-points): 11 s on 16 vCPUs (Intel Xeon).", "HSE06 DFPT permittivity and Born charges with their ground state (14 atoms, 12 k-points, further k-points of its own for the field's response): 77 s on 16 vCPUs (Intel Xeon).", "Together these used 23 vCPU-minutes."]}}